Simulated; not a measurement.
{"what": "The passage of one W atom through monolayer 1H-WS₂ with one W vacancy.", "series": ["Metals through monolayer 1H-WS₂ with one W vacancy (the metal changes)", "W through openings in monolayer 1H-WS₂ (the opening changes)", "W through sheets with one metal vacancy (the sheet changes)"], "method": "Plane-wave PAW DFT in our DFT code, with a smooth cutoff about 330 eV, Gaussian smearing of 0.01 eV, a dipole correction and a search for lower electronic states at each minimum and top. Structures, and every value that names no other method, are from r²SCAN+rVV10 on Γ alone, at its own lattice constant. The values of HSE06+rVV10, rev-vdW-DF2, RPBE are single points at those structures, and not their own minima or saddles. HSE06's rVV10 has our DFT code's own fitted damping. RPBE has no dispersion. Each value under energies includes the change that r²SCAN+rVV10 gave on a Γ-centred 3×3 k-mesh. The periodic cell is neutral, with one guest, and the sheet free-standing, with no substrate, metal film or field. Energies are static, with no zero-point or thermal terms, and with collinear spin and no spin–orbit coupling.", "search": "The learned potential PET-MAD-S 1.6 proposed the structures: it dropped the atom on up to ten spots of each face (or of one, where they're alike) and put it at 16 random places in the sheet, all within 2.4 Å of the defect's middle. The minima and tops given here were then relaxed in r²SCAN+rVV10, with every atom free and the cell fixed, the tops by a climbing elastic band. The atom was also dropped into the widest channel in r²SCAN+rVV10 itself. The path is the lowest over all those hops, which may be joined through copies by symmetry. Hops that looked far lower than the highest weren't climbed. No path was tried on which the atom stays behind in place of one of the sheet's, so a lower route may exist.", "lab_check": "The barriers are unchecked, as we found no measured one for a metal's passage through a known opening. Against related measurements, mostly on supported sheets or bulk crystals, r²SCAN+rVV10 missed two of our marks. Taking a top under the free atom's energy plus 0.3 eV as passable, it gave 4 of 5 reported outcomes (3 of them inferred with DFT's help), but not the only one that was blocked, Au at bilayer silica. For K on graphene it gave a binding 46% (0.46 eV) stronger, and a height just over 7% lower, than those on graphite, against marks of 25% and 7%. It met our marks on 6 bond lengths in graphene's holes (1.2% off on average; 4 are EXAFS fits of N-doped carbon powders) and on adatoms' sites and magnetism (5 of 6 right, but not Co's site).", "known_errors": "The search can miss a lower path or minimum. A second one, with other random starts and twice the effort, moved 5 of 58 random cases' barriers by over 0.1 eV: one down by 0.4 eV (53%), and four up by 8 to 14%. Another learned potential led DFT to a barrier over 0.1 eV lower in 2 of 27 (by 4 to 5%), and to such a deeper minimum in 1 of 28 (by 7% of its binding). Cells about twice as large moved 10 barriers by 0.05 eV on average (1.5% of their mean, but 45% of the smallest), and their binding energies by up to 7%, though the cases that depend most on the k-mesh weren't among them. In 4 cases VASP, on the same structures, differed by up to 0.02 eV in the barrier (at most 8%) and up to 0.13 eV in the binding energy (29% of that one).", "definitions": "A minimum counts if the guest has pulled none of the sheet's atoms from its place and lies within 3.2 Å of the defect's axis, or else only where no other was found. A landing is the lowest such one that an atom dropped from that side relaxed into, which can lie within the sheet, or at which the proposed paths stopped at over 2.1 Å from the middle on that side, if the way from there has the same top. A barrier is the path's top over that landing, so it leaves out the energy to get away again afterwards. The binding energy is the free atom's and the empty sheet's, less that of the deepest minimum that counts, which needn't lie on the path. A height is over the sheet's middle plane, as that lies about the atom. The solid metal is bcc W.", "empty_sheet": {"cell": "W26S54", "unstrained_lattice_constant_A": 3.17, "faces_are_alike": true, "widest_straight_channel_radius_to_the_nuclei_A": 1.91, "cell_moment_muB": {"r²SCAN+rVV10": 0.0, "HSE06+rVV10": 0.0, "rev-vdW-DF2": 0.0, "RPBE": 0.0}, "highest_filled_and_lowest_empty_level_from_the_upper_vacuum_eV": {"r²SCAN+rVV10": [-5.85, -5.22], "HSE06+rVV10": [-6.18, -5.13]}, "about": "This is the lowest form that was found from starts near the plain cut. One whose atoms have hopped to other sites could be lower.", "largest_move_as_the_opening_relaxed_A": 0.09}, "free_atom_moment_muB": {"r²SCAN+rVV10": 6.0, "HSE06+rVV10": 6.0, "rev-vdW-DF2": 6.0, "RPBE": 6.0}, "outcome": "From above the atom relaxes as far as it does from below, so no barrier was found on the way in. What holds it back is the depth of its minimum. In r²SCAN+rVV10 the opening holds the atom 13.8 eV more tightly than the perfect sheet does, so getting away costs more than passing.", "energies": {"barrier_from_above_eV": {"r²SCAN+rVV10": 0.0}, "binding_energy_eV": {"r²SCAN+rVV10": 15.22, "HSE06+rVV10": 16.03, "rev-vdW-DF2": 15.32, "RPBE": 14.03}, "deepest_minimum_over_the_solid_metal_eV": {"r²SCAN+rVV10": -6.86}, "deepest_minimum_over_an_adatom_on_the_perfect_sheet_eV": {"r²SCAN+rVV10": -13.79, "HSE06+rVV10": -14.68, "rev-vdW-DF2": -13.69, "RPBE": -13.22}}, "agreement": {"binding_energy": "The 4 functionals span 2.00 eV (13% of r²SCAN+rVV10's value), and agree on the sign."}, "landing_from_above": {"height_A": -0.0, "nearest_neighbours_A": {"S": [2.41, 2.41, 2.41, 2.41, 2.41, 2.41], "W": [3.17, 3.17, 3.17, 3.17, 3.17, 3.17]}, "guest_hirshfeld_moment_muB": 0.0, "guest_bader_charge_e": 1.46, "largest_move_of_a_sheet_atom_A": 0.09, "cell_moment_muB": {"r²SCAN+rVV10": 0.0, "HSE06+rVV10": 0.0, "rev-vdW-DF2": 0.0, "RPBE": 0.0}, "highest_filled_and_lowest_empty_level_from_the_upper_vacuum_eV": {"r²SCAN+rVV10": [-5.95, -3.98], "HSE06+rVV10": [-6.19, -3.83]}}, "structures": {"about": "Cartesian positions in Å, from r²SCAN+rVV10, of the guest and of 24 of the sheet's atoms about its way.", "cell": [[14.265, 8.236, 0.0], [-14.265, 8.236, 0.0], [0.0, 0.0, 17.0]], "empty": ["W 3.18 -0.07 0.00", "S 4.80 -0.94 -1.56", "S -3.12 1.80 1.54", "S -3.12 1.80 -1.54", "S 1.66 -0.96 1.56", "S 1.66 -0.96 -1.56", "W -1.53 2.79 0.00", "S 0.00 1.92 1.56", "S 0.00 1.91 -1.56", "S -1.59 4.62 -1.56", "W 1.53 2.79 0.00", "S 3.12 1.80 1.54", "S 3.12 1.80 -1.54", "S 1.59 4.62 -1.56", "W -1.65 -2.72 0.00", "S 0.00 -3.61 1.54", "S 0.00 -3.61 -1.54", "W 1.65 -2.72 0.00", "S 3.21 -3.69 1.56", "S 3.21 -3.69 -1.56", "S -3.21 -3.69 1.56", "W -3.18 -0.07 0.00", "S -1.66 -0.96 1.56", "S -1.66 -0.96 -1.56"], "landing_from_above": ["W 0.00 0.00 0.00", "W 3.17 0.00 0.00", "S 4.76 -0.92 -1.56", "S -3.17 1.83 1.56", "S -3.17 1.83 -1.56", "S 1.58 -0.92 1.56", "S 1.59 -0.92 -1.56", "W -1.58 2.75 0.00", "S 0.00 1.83 1.56", "S 0.00 1.83 -1.56", "S -1.59 4.58 -1.56", "W 1.58 2.75 0.00", "S 3.17 1.83 1.56", "S 3.17 1.83 -1.56", "S 1.59 4.58 -1.56", "W -1.59 -2.75 0.00", "S 0.00 -3.66 1.56", "S 0.00 -3.66 -1.56", "W 1.59 -2.75 0.00", "S 3.17 -3.66 1.56", "S 3.17 -3.66 -1.56", "S -3.17 -3.66 1.56", "W -3.17 0.00 0.00", "S -1.58 -0.91 1.56", "S -1.59 -0.92 -1.56"]}, "run_times": ["relaxation with r²SCAN+rVV10 in our DFT code (3 atoms): 5 s on 8 vCPUs (AMD EPYC).", "starting structures, relaxed by the learned potential PET-MAD-S 1.6 (80 atoms): 46 s on 4 vCPUs (AMD EPYC).", "r²SCAN+rVV10 relaxations in our DFT code, with searches for lower electronic states, 25 runs (80 to 81 atoms): 65 to 407 s each on 16 vCPUs (AMD EPYC).", "a search for resting places and paths, by the learned potential PET-MAD-S 1.6 (81 atoms): 188 s on 8 vCPUs (AMD EPYC).", "single points in our DFT code, with searches for lower electronic states, by r²SCAN+rVV10, rev-vdW-DF2, RPBE, 3 runs (1 to 81 atoms): 25 to 369 s each on 16 vCPUs (AMD EPYC).", "HSE06+rVV10 single point in our DFT code, started from r²SCAN+rVV10's, with searches for lower electronic states, 3 runs (1 to 81 atoms): 11 to 31 s each on one H200.", "r²SCAN+rVV10 relaxation of the solid metal in our DFT code (1 atoms): 11 s on 8 vCPUs (AMD EPYC)."]}